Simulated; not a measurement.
{"formula": "Sc4RuRh2", "space_group": "R-3m", "property": "relaxed structure and formation energy", "method": {"name": "r²SCAN", "program": "dft", "known_error": "On alloys and other crystals with few anions or none in our tests, it missed measured formation enthalpies by 0.05 eV per atom and volumes by 1.5% on average. Its competing phases and elements may have used any of our builds. Put on one zero, their energies agreed within 0.13 meV per atom in nine of ten, but about one magnetic run in fifty ended in another state."}, "notes": ["A learned potential took the relaxation's first steps, and DFT finished it. No distortion of lower symmetry was looked for, except any that an order of spins or orbitals brings, so the crystal may be unstable against one.", "The hull is built from a list of measured and predicted phases of these elements, in the same method. Most of those were relaxed by a learned potential and then loosely by DFT, which in a few left the potential's cell as it was.", "In our tests the cohesive energies of 22 transition metals missed by 0.4 eV per atom on average, and a compound carries its elements' errors in proportion.", "The states at the Fermi level are averaged over about 0.1 eV.", "A label such as Sc1 counts that element's sites, in the structure's order.", "The formation energy is relative to hcp Sc (ferromagnetic in r²SCAN, unlike the real metal; the moments lower that metal by about 40 meV per Sc atom), hcp Ru and fcc Rh.", "Our list of phases has no other structure of this formula, so none was compared."], "values": {"formation_energy_eV_per_atom": -0.747, "energy_above_hull_meV_per_atom": 83, "cohesive_energy_eV_per_atom": 5.5, "band_gap_eV": 0.0, "states_at_fermi_level_per_eV_per_atom": 0.56, "unenhanced_sommerfeld_coefficient_mJ_per_K2_per_mol_of_atoms": 1.33, "density_g_per_cm3": 6.22, "volume_Å3_per_atom": 18.55, "magnetic_order": "none", "dimensions_of_bonding": 3, "is_polar": false, "nearest_neighbours_Å": {"Sc–Rh": 2.73, "Sc–Ru": 2.74}, "neighbours": {"Sc1": "1 Ru at 2.74 Å, 4 Rh (1 at 2.75 and 3 at 2.78 Å) and 6 Sc at 3.18 Å", "Sc2": "4 Rh (1 at 2.73 and 3 at 2.76 Å), 3 Ru at 2.78 Å and 6 Sc (3 at 3.18 and 3 at 3.22 Å)", "Ru": "8 Sc (2 at 2.74 and 6 at 2.78 Å) and 6 Rh at 3.18 Å", "Rh": "8 Sc at 2.73 to 2.78 Å and 3 Ru at 3.18 Å"}, "lowest_mixture_of_other_formulas": [{"formula": "Sc6RuRh5", "space_group": "Cmmm", "share_of_atoms": 0.615, "formation_energy_eV_per_atom": -1.016, "structure_is_from": "Alexandria"}, {"formula": "Sc2Ru", "space_group": "I4/mmm", "share_of_atoms": 0.275, "formation_energy_eV_per_atom": -0.506, "structure_is_from": "OQMD"}, {"formula": "Sc11Rh4", "space_group": "Fm-3m", "share_of_atoms": 0.11, "formation_energy_eV_per_atom": -0.601, "structure_is_by_analogy": true}], "energy_above_that_mixture_meV_per_atom": 83}, "structure": {"cell": {"a": 4.536, "c": 21.867}, "sites": [["Sc", "6c", 0, 0, 0.1252], ["Sc", "6c", 0, 0, 0.3761], ["Ru", "3a", 0, 0, 0], ["Rh", "6c", 0, 0, 0.2512]], "relaxed_in": "r²SCAN", "before_relaxation": {"source": "a calculated one from the Alexandria database", "space_group": "R-3m", "cell": {"a": 4.56, "c": 21.95}, "sites": [["Sc", "6c", 0, 0, 0.1254], ["Sc", "6c", 0, 0, 0.3762], ["Ru", "3a", 0, 0, 0], ["Rh", "6c", 0, 0, 0.251]]}}, "notes_on_the_results": {"notes": ["No lower state came from starting with parallel or opposed spins."]}, "run_times": {"relaxation_and_ground_state": ["The learned potential PET-MAD, first guess at the structure, which DFT may not use (7 atoms): 12 s on 4 vCPUs (AMD EPYC).", "r²SCAN single point, 11 runs: from 7 s (7 atoms, 256 k-points, light settings) to 19 s (14 atoms, 128 k-points, spin-polarised, light settings) on 4 vCPUs (AMD EPYC), summing to 2.1 min.", "r²SCAN relaxation (7 atoms, 320 k-points, 6 steps): 18 s on 4 vCPUs (AMD EPYC).", "r²SCAN single point with band energies (7 atoms, 392 k-points, bands at 180 k-points): 14 s on 4 vCPUs (AMD EPYC).", "Together these used 11 vCPU-minutes."]}}